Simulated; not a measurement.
{"formula": "C10H8MnO6", "space_group": "C2/c", "property": "electronic permittivity and Born charges", "method": {"name": "HSE06 perturbation theory, with the ions held, on the structure from r²SCAN+rVV10, in its magnetic order", "program": "dft", "known_error": "In our tests of HSE06 on 15 magnetic insulators, beside four in which it gave no value or didn't finish, the electronic permittivity was typically 6% from the measured one, and no crystal's mean error was much over 10%, except in two compounds of Eu, whose values were 20 and 51% too high, but no tested crystal was molecular or hydrogen-bonded."}, "notes": ["The indices and the reflectance, at normal incidence, hold well below the gap and above the vibrations, and the polarisability is by Clausius and Mossotti's relation. A single permittivity is a mean over directions, and the single index and the reflectance follow from the mean electronic permittivity. The principal indices are listed lowest first, and the birefringence is their spread.", "Tensors have x along a and y in the plane of a and b, and a Born tensor is that of the atom at its site's listed position, with a row for each direction of the field. An element's sites are numbered in the structure's order.", "The structure's stability wasn't tested in HSE06.", "The remaining notes are on the crystal's structure and ground state.", "Without a U, the gap in r²SCAN+rVV10 of a compound with moments on an open d shell can be several times too narrow.", "r²SCAN+rVV10 can choose the wrong magnetic order, or give one to a crystal that really has none."], "values": {"electronic_permittivity": 2.78, "refractive_index": 1.67, "principal_refractive_indices": [1.533, 1.651, 1.807], "birefringence": 0.274, "reflectance_below_the_gap": 0.063, "electronic_polarisability_Å3_per_formula_unit": 22.4, "electronic_permittivity_tensor": [[3.2, 0, 0.17], [0, 2.35, 0], [0.17, 0, 2.79]], "born_charges_e": [{"site": "Mn", "mean": 2.43, "tensor": [[2.88, 0, 0.52], [0, 2.08, 0], [-0.3, 0, 2.32]]}, {"site": "H1", "mean": 0.08, "tensor": [[0.06, 0.07, -0.03], [0.07, 0.16, 0.05], [-0.06, 0.04, 0.02]]}, {"site": "H2", "mean": -0.01, "tensor": [[0.05, -0.01, -0.09], [-0.09, -0.06, -0.11], [0.05, -0.03, -0.02]]}, {"site": "H3", "mean": -0.01, "tensor": [[-0.02, 0.1, 0], [0.03, 0.02, 0.04], [0.17, 0.02, -0.03]]}, {"site": "H4", "mean": 0.15, "tensor": [[0.21, 0.03, -0.01], [0.03, 0.18, 0.02], [0, 0.05, 0.08]]}, {"site": "C1", "mean": 2.12, "tensor": [[3.01, 0.41, 0.03], [0.63, 1.3, -1.06], [0.24, -1.22, 2.06]]}, {"site": "C2", "mean": 0.6, "tensor": [[0.26, -0.05, 0.08], [0.05, 0.54, -0.42], [-0.19, -0.35, 1.0]]}, {"site": "C3", "mean": -0.34, "tensor": [[-0.85, -0.05, -0.02], [-0.43, -0.12, 0.01], [0.43, 0.08, -0.04]]}, {"site": "C4", "mean": 0.6, "tensor": [[0.93, -0.21, 0.83], [-0.5, 0.07, -0.04], [1.39, 0, 0.8]]}, {"site": "C5", "mean": -0.15, "tensor": [[-0.09, -0.13, 0.19], [0.31, -0.17, 0.01], [-0.61, -0.16, -0.2]]}, {"site": "O1", "mean": -1.54, "tensor": [[-2.24, -0.11, -0.63], [-0.04, -0.88, 0.13], [-0.65, 0.21, -1.5]]}, {"site": "O2", "mean": -1.22, "tensor": [[-1.29, 0, -0.7], [0.13, -0.73, 0.53], [-0.94, 0.43, -1.65]]}, {"site": "O3", "mean": -1.5, "tensor": [[-1.46, -0.34, 0.09], [-0.52, -1.34, 0.83], [0.32, 1.07, -1.69]]}]}, "structure": {"cell": {"a": 16.601, "b": 8.506, "c": 7.215, "beta": 98.23}, "sites": [["Mn", "4e", 0, 0.0892, 0.25], ["H", "8f", 0.0469, 0.3945, 0.0245], ["H", "8f", 0.1336, 0.5066, 0.1258], ["H", "8f", 0.1465, 0.3256, 0.006], ["H", "8f", 0.2453, 0.1019, 0.7907], ["C", "8f", 0.1011, 0.1282, 0.6085], ["C", "8f", 0.1092, 0.3889, 0.0947], ["C", "8f", 0.1759, 0.1952, 0.5478], ["C", "8f", 0.1767, 0.2787, 0.3794], ["C", "8f", 0.2492, 0.168, 0.6644], ["O", "8f", 0.0313, 0.1619, 0.5206], ["O", "8f", 0.1051, 0.3041, 0.2648], ["O", "8f", 0.1093, 0.0363, 0.747]], "relaxed_in": "r²SCAN+rVV10", "starting_structure": "a measured one from the Crystallography Open Database"}, "ground_state": {"method": "r²SCAN+rVV10", "program": "dft", "energy_above_hull_meV_per_atom": 239, "magnetic_order": "antiferromagnetic"}, "run_times": {"this_property": ["HSE06 single point (50 atoms, 9 k-points, spin-polarised): 92 s on 16 vCPUs (Intel Xeon).", "HSE06 DFPT permittivity and Born charges with their ground state (50 atoms, 9 k-points, further k-points of its own for the field's response, spin-polarised): 9.8 min on 32 vCPUs (Intel Xeon).", "Together these used 5.6 vCPU-hours."]}}